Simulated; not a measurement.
{"formula": "TiOBr", "space_group": "Pmmn", "property": "a calculation that gave no result", "of": {"calculation": "magnetocrystalline anisotropy", "settings": {"functional": "r2SCAN", "self-consistent": false}}, "method": {"name": "magnetocrystalline anisotropy, for the crystal as relaxed in r²SCAN+U+rVV10 (U = 1.4 eV on Ti)", "program": "dft"}, "notes": ["The remaining notes are on the crystal's structure and ground state.", "r²SCAN+U+rVV10 can choose the wrong magnetic order, or give one to a crystal that really has none.", "A U can give moments to a compound with one d electron that really has none, as it does the metal SrVO₃, and VO₂, whose ions really pair."], "structure": {"origin_choice": 2, "cell": {"a": 3.522, "b": 3.777, "c": 8.504}, "sites": [["Ti", "2a", 0.25, 0.25, 0.1107], ["O", "2b", 0.25, 0.75, 0.0495], ["Br", "2b", 0.25, 0.75, 0.6705]], "relaxed_in": "r²SCAN+U+rVV10 (U = 1.4 eV on Ti)", "starting_structure": "a measured one from the Crystallography Open Database"}, "ground_state": {"method": "r²SCAN+U+rVV10", "program": "dft", "energy_above_hull_meV_per_atom": 0, "magnetic_order": "antiferromagnetic"}, "notes_on_the_results": {"notes": ["The anisotropy is not settled, since second variation couldn't be solved, and self-consistent runs alone aren't made for an order of so low a symmetry. The finest k-mesh has 64 points, with a smearing of 0.05 eV.", "The remaining notes are on the crystal's structure and ground state.", "The crystal's relaxation began in space group P2_1/m with 12 atoms in the primitive cell, and ended within 0.03 Å of the higher symmetry of space group Pmmn."]}, "run_times": {"this_calculation": ["r²SCAN single point with force-theorem magnetic anisotropy, stopped by an error (12 atoms, 48 k-points, spin-polarised): 24 s on 16 vCPUs (AMD EPYC).", "r²SCAN single point (12 atoms, 48 k-points, spin-polarised): 33 s on 4 vCPUs (AMD EPYC).", "r²SCAN single point (12 atoms, 64 k-points, spin-polarised): 13 s on 16 vCPUs (AMD EPYC).", "pymatgen, Ewald sums of magnetic dipoles: 1 s on 4 vCPUs (AMD EPYC).", "Together these used 12 vCPU-minutes."]}}